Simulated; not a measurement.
{"fragment": "SiH2I", "formula": "SiH2I", "covered_by": "CH3*, 12 in the cell, or 7.9 a nm²", "face": "TaSi₂(10-12)", "about": "Part of a network of reactions for the thermal atomic layer deposition of TaSi2 on itself. The slab was cut from the crystal at rev-vdW-DF2's lattice (a = 4.800, c = 6.586 Å), and is 7.6 Å thick, with its lowest 52% of atoms held and Si outermost. In rev-vdW-DF2 it had the lowest surface energy of 24 endings of 6 low-index faces that aren't polar, each in its smallest cell, at chemical potentials midway between those of the film's equilibria with its two neighbouring solids. In rev-vdW-DF2's tests of this slab with Cl, CO and an adatom, a finer k-mesh than the energies' moved an energy of adsorption by up to 0.009 eV (0.6%), a wider cell (where the site was the same) by 0.01 eV (0.7%), and more held layers by 0.06 eV (3.8%), where the percentages are of those energies' mean size.", "method": "Plane-wave PAW DFT in our DFT code. rev-vdW-DF2 made the structures and vibrations, from starts that learned potentials proposed, and r²SCAN+rVV10, optB88-vdW and RPBE are single points on those structures. optB88-vdW is close kin to rev-vdW-DF2, so their agreement shows little. RPBE has no dispersion, so it binds large fragments too weakly, to the slab and to each other. A star marks what is adsorbed. Energies are electronic, with no zero-point energy unless they say so. PET-MAD ran with D3 dispersion. The slab is Ta27Si60, with its lowest 45 atoms held, in a cell of 1.53 nm² by 25 Å, with a dipole correction. Its k-mesh is 2×2 shifted for structures and 3×3 shifted for energies, which are extrapolated from a Gaussian smearing of 0.2 eV. Each energy had a search for lower electronic states. rev-vdW-DF2's also tested for a magnet, and the other methods have spin only where it found one. In a bond or a structure the slab's atoms are marked (s) and the layer's (l), and z is from the slab's highest atom under the layer alone. Atoms count as bonded within 1.22 times the sum of their covalent radii plus 0.1 Å, and hollows of different stacking aren't told apart. Wavenumbers are with the slab held still, so by the reduced mass the stretch of a bond to one of its atoms is too low, by up to about half where that atom is much the lighter. The layer is held still too, so the stretch of a heavy atom's bond to one of its light atoms can be several times too low. The layer's copies are spectators, and whatever the equation names is added to them. Every structure has that same count, which stay whole on the slab but are arranged anew, and its energy is taken against the layer alone, as its own search arranged it, which needn't be the lowest way. What is added can squeeze the spectators into the rest of a small cell, which can cost more than on a wide face at this coverage. Only a metal atom that is added, bare or in a complex, may bond to spectators, and not if one of its ligands is their like. Any other bond to one counts as another species, and so as another step. Whether such a layer would form, or last at a process's temperature, isn't tested here.", "the_layer_alone_in_rev-vdW-DF2": {"copies_by_their_bonds": {"C to 1 Si": 7, "C to 1 Si and 1 Ta; H to 1 Ta": 3, "C to 1 Ta": 2}, "it_rebuilds_the_face": "It moves atoms of the slab by up to about 1.1 Å."}, "known_errors": ["Against 9 binding energies of H, O and small molecules on Ru, Rh and Ir, derived from measurements, the mean absolute error was 0.33 eV (29% of the mean size) in rev-vdW-DF2, 0.49 (43%) in r²SCAN+rVV10, 0.33 (29%) in optB88-vdW and 0.29 (25%) in RPBE. In rev-vdW-DF2, all of them were too strong. RPBE's error is mostly that of NH₃ and two alkanes, which it binds too weakly or not at all. In rev-vdW-DF2, 7 differences between them of over 0.2 eV (0.61 on average) were 25% off, and 100% had the right sign. So rev-vdW-DF2 missed our pass mark (0.2 eV and 25%, with differences under 50% off and 85% right in sign). Trends between faces are barely tested. No measured case had a halogen, a precursor or a large ligand, or was on Mo or a compound.", "That check is of clean faces. Among spectators only two values were checked, water's binding among O on Ru and CO's barrier to burning among O on Rh (with 0.44 of a layer, against the measured 0.5), and the mean absolute error was 0.18 eV (20% of the mean size) in rev-vdW-DF2, 0.33 (37%) in r²SCAN+rVV10, 0.18 (21%) in optB88-vdW and 0.27 (30%) in RPBE. These are too few for a pass.", "A lower arrangement may exist. A fragment that is no step's reactant has seldom had such a start.", "Of 161 random states and tops on covered faces, a search twice as long from another seed found one lower by over 0.1 eV for 29 (18%), by 1.12 eV at most, and only a higher one for 25. It found one for 1 of the 2 that had none.", "In 14 random cases with no spin in the narrower cells, VASP's r²SCAN+rVV10 gave the saddles' heights over their two ends within 0.008 eV of this program's on average (1.0% of their mean size), and 0.04 eV at worst."], "search": "The learned potential PET-MAD relaxed 118 starts, and then 96 changes to the lowest. Some were set aside, as it broke up (10 starts); one of the slab's atoms left its site (10 starts); a spectator broke up (1 start). Another learned potential relaxed the lowest again. DFT relaxed 4 of the proposed structures.", "reaction": "SiH4(g) + HI(g) → SiH2I* + 1.5 H2(g)", "its_energy_eV": {"covered": {"rev-vdW-DF2": -1.18, "r²SCAN+rVV10": -1.28, "optB88-vdW": -0.94, "RPBE": 0.17, "range": "1.45 eV, 162% of their mean size (0.34 eV without RPBE)", "signs": "differ, but only by RPBE's"}, "clean": {"rev-vdW-DF2": -1.77, "r²SCAN+rVV10": -1.87, "optB88-vdW": -1.74, "RPBE": -0.98}}, "rise_from_the_clean_face_eV": {"rev-vdW-DF2": 0.59, "r²SCAN+rVV10": 0.59, "optB88-vdW": 0.8, "RPBE": 1.15, "range": "0.56 eV, 72% of their mean size (0.21 eV without RPBE)", "signs": "agree"}, "in_rev-vdW-DF2": {"bonded": "Si to 2 Si and 2 Ta; H to 1 Ta (×2)", "bonded_on_the_clean_face": "Si to 1 Si and 1 Ta; H to 1 Ta", "bonds_to_the_slab_Å": {"Si1–Si(s)": [2.41, 2.5], "Si1–Ta(s)": [2.58, 2.65], "H2–Ta(s)": [1.86], "H3–Ta(s)": [1.85]}, "own_bonds_Å": {"Si1–H2": 1.77, "Si1–H3": 1.85, "Si1–I4": 2.55}, "bader_charge_e": -0.76, "bader_charges_e": {"Si1": 0.63, "H2": -0.49, "H3": -0.46, "I4": -0.44}, "work_function_eV": {"the_layer_alone": 3.86, "with_it": 4.0}, "wavenumbers_cm-1": "50 60 94 247 303 363 601 652 683 962 1544 1607", "to_the_nearest_spectators_Å": ["H3–H(l) 2.91", "H2–H(l) 2.98", "I4–H(l) 3.10"], "structure_Å": "Si1 0.00 0.00 0.14; H2 -1.62 -0.72 0.11; H3 0.72 -1.69 0.34; I4 0.01 0.14 2.68; Ta(s) -1.82 -0.52 -1.72; Ta(s) 1.14 -1.68 -1.46; Si(s) -1.05 2.01 -0.92; Si(s) 2.11 0.91 -0.60; H(l) 0.77 -4.28 1.66; H(l) -3.56 -2.85 0.87; H(l) -2.89 -0.63 1.90"}, "doubts": ["Some of these results are doubtful; see the notes after them."], "notes_on_the_results": {"doubts": ["SiH2I*, with the layer, moves an atom of the slab by about 1.0 Å, so it doesn't simply lie on the face as that was cut.", "In rev-vdW-DF2 1 of 4 starts of SiH2I* didn't stay as they were. The lowest of those moved an atom of the surface by 1.9 Å, 0.26 eV below the given state, which may be short-lived."]}, "run_times": ["a search for a fragment's layers with the learned potential PET-MAD (167 atoms): 6,184 s on 16 vCPUs (AMD EPYC).", "anneals by molecular dynamics, and relaxations with a learned potential, and not DFT (135 atoms): 141 s on one shared H100.", "relaxations with a learned potential, and not DFT, 2 runs (135 to 139 atoms): 2 s each on one shared H100.", "rev-vdW-DF2 relaxation of a slab in our DFT code, 9 runs (135 to 139 atoms): 178 to 1,200 s each on 16 vCPUs (AMD EPYC, Intel Xeon).", "rev-vdW-DF2 single point on a slab in our DFT code, with a search for lower electronic states, 4 runs (135 to 139 atoms): 43 to 1,354 s each on 16 vCPUs (AMD EPYC, Intel Xeon).", "a search for a fragment's poses with the learned potential PET-MAD (91 atoms): 237 s on 16 vCPUs (AMD EPYC).", "a search for a fragment's poses among spectators with the learned potential PET-MAD (139 atoms): 2,388 s on 16 vCPUs (Intel Xeon).", "r²SCAN+rVV10 single point on a slab in our DFT code, with a search for lower electronic states, 2 runs (135 to 139 atoms): 309 to 360 s each on 16 vCPUs (AMD EPYC, Intel Xeon).", "optB88-vdW single point on a slab in our DFT code, with a search for lower electronic states, 2 runs (135 to 139 atoms): 72 to 128 s each on 16 vCPUs (AMD EPYC).", "RPBE single point on a slab in our DFT code, with a search for lower electronic states, 2 runs (135 to 139 atoms): 123 to 181 s each on 16 vCPUs (AMD EPYC, Intel Xeon).", "rev-vdW-DF2 force constants of an adsorbate by finite differences in our DFT code (139 atoms): 702 s on 16 vCPUs (Intel Xeon)."]}